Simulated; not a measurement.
{"material": "amorphous Nd₀.₈B₀.₂O₁.₂₉N₀.₁₄ on Ge", "family": "amorphous insulators on silicon, germanium and other cubic channels", "design": {"channel": "Ge", "host": "Nd", "guest": "B", "share": 0.2, "nitrogen": 0.1}, "what": "one periodic stack of amorphous Nd₀.₈B₀.₂O₁.₂₉N₀.₁₄ and Ge(001), with two interfaces", "formula": "Nd40B10Ge88N8O79", "method": "A stack is periodic, with two abrupt interfaces on Ge(001), and has no native oxide, interlayer, hydrogen or fixed charge. The insulator has just enough extra anions to take the electrons of the faces' cut bonds. The insulator was melted and quenched between the faces by the learned potential PET-MAD, with every mass set to 25 u, under restraints that keep the channel whole, its back bonds free of anions, the anions apart and the film unpolarised. Then r²SCAN relaxed it for up to about eight steps at one k-point, with the channel's inner planes held, and lined up the two sides by the potentials at their atoms. The insulator's edges are medians over 6 cells of the glass alone, which PET-MAD quenched and r²SCAN relaxed. They are from PBE0 with 1/ε∞ of exact exchange, in one snapshot of PET-MAD's zero-point and 300 K vibrations. The channel's edges are HSE06's at r²SCAN's lattice, with the valence edge raised as spin–orbit coupling raises r²SCAN's. The code is our DFT code, but for the channel's lattice and spin–orbit shift and the glass's ε∞, which are VASP's.", "check_against_measurements": {"summary": "This method failed its check, against internal photoemission from one group on 12 channels and photoemission from seven groups on silicon. Between channels, a change in the insulator's conduction edge over the channel's valence edge was 0.68 eV off (root mean square), where 0.5 was allowed and predicting no change gives 0.70. A change of insulator was 0.69 eV off for electrons, against 0.64, and 0.87 for holes, against 0.92. Without silica, both were about twice as far off as predicting no change. Against internal photoemission, the conduction edges of insulators other than silica lay 0.5 eV too low on silicon, on average, and 0.5 eV too high on germanium. Barriers for holes were 0.7 eV too high on average, and Al₂O₃'s and HfO₂'s on silicon 0.9 to 2.3 eV too high. Nine of the alloy channels weren't compared, SiGe among them. The channel's gap, which the barrier for electrons subtracts, is unchecked, as are the density, the permittivity and the bonds.", "properties": {}}, "known_limit": "Where our DFT code holds a lanthanide's 4f shell in the core, it uses pslibrary's PAW files with an added f projector. That projector was set by agreement with VASP, so a repeat in VASP isn't wholly independent.", "caveats": ["The potential feels no long-range field, and it sets where the ions near the interface end up, and so the interface's dipole. Melting eight pairs again in r²SCAN moved their mean barriers by up to 0.7 eV, and the standard errors leave that out.", "A stack has a gap if r²SCAN gives it over 0.3 eV at its one k-point. The others are averaged in, and the mean is unsound if they are the majority.", "The learned potential treated Nd as La. DFT has Nd with its 4f shell in the core, so the edges leave out any 4f levels.", "By our own rule, a cell is partly crystallised if its cations' strongest Bragg peak is over half a perfect crystal's. Glassy ones have 0.15 to 0.4 of it, and some lie between.", "The hybrid's gaps of these glasses can miss those of real films by about 2 eV either way. Silica's is 9.9 eV against a measured 8.9 (Afanas'ev and Stesmans, 2000)."], "this_stack": {"electron_barrier_ev": 2.323, "hole_barrier_ev": 1.727, "r2scan_gap_at_one_k_point_ev": 0.918}, "mean_of_all_stacks": {"electron_barrier_ev": null, "hole_barrier_ev": null, "percent_with_a_gap": 40.0}, "partly_crystallised": false, "strongest_bragg_peak_of_the_cations": 0.254, "mean_atom_of_the_channel_faces": {"bonds_to_insulator_anions": 2.0, "bonds_to_insulator_cations": 0.0, "bonds_along_the_face": 0.0, "share_with_under_four_bonds": 0.0}, "largest_force_left_ev_angstrom": 0.311, "quench_ps": 13.8, "structure_from_learned_potential": {"lattice_angstrom": [[11.361, 0.0, 0.0], [0.0, 11.361, 0.0], [0.0, 0.0, 34.425]], "sites_fractional": [["Ge", 0.9874, 0.977, 0.4118], ["Ge", 0.2786, 0.267, 0.4116], ["Ge", 0.0164, 0.5112, 0.408], ["Ge", 0.2265, 0.7341, 0.4093], ["Ge", 0.5411, 0.0102, 0.4224], ["Ge", 0.7439, 0.227, 0.4165], ["Ge", 0.4821, 0.4799, 0.4159], ["Ge", 0.7837, 0.7611, 0.4174], ["Ge", 0.1315, 0.3688, 0.3704], ["Ge", 0.3924, 0.1164, 0.3762], ["Ge", 0.1244, 0.8756, 0.3684], ["Ge", 0.3799, 0.6257, 0.3736], ["Ge", 0.6279, 0.3703, 0.3758], ["Ge", 0.8749, 0.1189, 0.3723], ["Ge", 0.6384, 0.8727, 0.3766], ["Ge", 0.8754, 0.6253, 0.3706], ["Ge", 0.9994, 0.2473, 0.3311], ["Ge", 0.2566, 0.0038, 0.3317], ["Ge", 0.9986, 0.7497, 0.3289], ["Ge", 0.2535, 0.5016, 0.3307], ["Ge", 0.5034, 0.2486, 0.3321], ["Ge", 0.7491, 0.9981, 0.3308], ["Ge", 0.5053, 0.7536, 0.3333], ["Ge", 0.7477, 0.4973, 0.3319], ["Ge", 0.125, 0.125, 0.2888], ["Ge", 0.375, 0.375, 0.2888], ["Ge", 0.125, 0.625, 0.2888], ["Ge", 0.375, 0.875, 0.2888], ["Ge", 0.625, 0.125, 0.2888], ["Ge", 0.875, 0.375, 0.2888], ["Ge", 0.625, 0.625, 0.2888], ["Ge", 0.875, 0.875, 0.2888], ["Ge", 0.0, 0.0, 0.2475], ["Ge", 0.25, 0.25, 0.2475], ["Ge", 0.0, 0.5, 0.2475], ["Ge", 0.25, 0.75, 0.2475], ["Ge", 0.5, 0.0, 0.2475], ["Ge", 0.75, 0.25, 0.2475], ["Ge", 0.5, 0.5, 0.2475], ["Ge", 0.75, 0.75, 0.2475], ["Ge", 0.125, 0.375, 0.2063], ["Ge", 0.375, 0.125, 0.2063], ["Ge", 0.125, 0.875, 0.2063], ["Ge", 0.375, 0.625, 0.2063], ["Ge", 0.625, 0.375, 0.2063], ["Ge", 0.875, 0.125, 0.2063], ["Ge", 0.625, 0.875, 0.2063], ["Ge", 0.875, 0.625, 0.2063], ["Ge", 0.0, 0.25, 0.165], ["Ge", 0.25, 0.0, 0.165], ["Ge", 0.0, 0.75, 0.165], ["Ge", 0.25, 0.5, 0.165], ["Ge", 0.5, 0.25, 0.165], ["Ge", 0.75, 0.0, 0.165], ["Ge", 0.5, 0.75, 0.165], ["Ge", 0.75, 0.5, 0.165], ["Ge", 0.125, 0.125, 0.1238], ["Ge", 0.375, 0.375, 0.1238], ["Ge", 0.125, 0.625, 0.1238], ["Ge", 0.375, 0.875, 0.1238], ["Ge", 0.625, 0.125, 0.1238], ["Ge", 0.875, 0.375, 0.1238], ["Ge", 0.625, 0.625, 0.1238], ["Ge", 0.875, 0.875, 0.1238], ["Ge", 0.0024, 0.9993, 0.0801], ["Ge", 0.2514, 0.2527, 0.0809], ["Ge", 0.0026, 0.5011, 0.0828], ["Ge", 0.2502, 0.7559, 0.0808], ["Ge", 0.4998, 0.0045, 0.0822], ["Ge", 0.7524, 0.2485, 0.083], ["Ge", 0.4949, 0.5072, 0.0809], ["Ge", 0.7479, 0.7545, 0.0815], ["Ge", 0.1353, 0.3874, 0.0398], ["Ge", 0.3858, 0.1363, 0.0397], ["Ge", 0.1385, 0.8883, 0.037], ["Ge", 0.3746, 0.6385, 0.036], ["Ge", 0.6369, 0.388, 0.0447], ["Ge", 0.8757, 0.1256, 0.0394], ["Ge", 0.6262, 0.8859, 0.0395], ["Ge", 0.8849, 0.6361, 0.0434], ["Ge", 0.9817, 0.2822, 0.0042], ["Ge", 0.2817, 0.0092, 0.994], ["Ge", 0.0282, 0.7368, 0.0015], ["Ge", 0.2279, 0.5316, 0.9928], ["Ge", 0.5356, 0.2508, 0.0024], ["Ge", 0.7339, 0.0198, 0.9944], ["Ge", 0.4828, 0.7962, 0.9954], ["Ge", 0.7789, 0.4956, 0.0038], ["N", 0.2212, 0.9681, 0.7321], ["O", 0.482, 0.9345, 0.6532], ["Nd", 0.7831, 0.7577, 0.935], ["O", 0.9552, 0.0121, 0.5781], ["Nd", 0.8103, 0.7126, 0.8233], ["B", 0.172, 0.0716, 0.7168], ["O", 0.3687, 0.3822, 0.4312], ["O", 0.9968, 0.4044, 0.7675], ["O", 0.8401, 0.3933, 0.6111], ["O", 0.8191, 0.7547, 0.561], ["B", 0.8748, 0.6465, 0.5677], ["Nd", 0.993, 0.217, 0.7426], ["Nd", 0.4135, 0.0627, 0.7097], ["O", 0.9781, 0.7829, 0.6679], ["O", 0.7163, 0.5646, 0.9621], ["Nd", 0.4547, 0.1924, 0.9046], ["O", 0.3412, 0.6782, 0.7299], ["Nd", 0.9579, 0.3245, 0.8372], ["Nd", 0.1809, 0.2486, 0.6551], ["Nd", 0.7092, 0.9381, 0.7136], ["N", 0.9043, 0.9982, 0.7524], ["Nd", 0.872, 0.8653, 0.6214], ["O", 0.2185, 0.1874, 0.7253], ["Nd", 0.0081, 0.4107, 0.5762], ["Nd", 0.6545, 0.4156, 0.8579], ["Nd", 0.3002, 0.4969, 0.874], ["O", 0.5133, 0.324, 0.9572], ["Nd", 0.3182, 0.2558, 0.7977], ["N", 0.9388, 0.5476, 0.8308], ["O", 0.6361, 0.286, 0.6329], ["O", 0.4418, 0.3316, 0.8556], ["O", 0.9393, 0.1884, 0.5392], ["Nd", 0.7378, 0.0191, 0.8658], ["Nd", 0.6546, 0.8319, 0.5175], ["O", 0.1317, 0.6112, 0.4247], ["O", 0.4981, 0.9531, 0.4677], ["O", 0.1449, 0.7929, 0.7879], ["O", 0.0987, 0.4026, 0.5182], ["Nd", 0.83, 0.2482, 0.6563], ["O", 0.4954, 0.3481, 0.754], ["O", 0.6867, 0.344, 0.5316], ["O", 0.7641, 0.9854, 0.9448], ["O", 0.9051, 0.8544, 0.4309], ["Nd", 0.4768, 0.7735, 0.8774], ["O", 0.1171, 0.6068, 0.8656], ["O", 0.9616, 0.4616, 0.4528], ["Nd", 0.0408, 0.8422, 0.7284], ["Nd", 0.637, 0.2041, 0.7681], ["B", 0.9778, 0.1303, 0.5738], ["O", 0.2639, 0.0891, 0.9506], ["O", 0.2859, 0.4711, 0.8042], ["O", 0.4455, 0.7057, 0.8147], ["O", 0.6706, 0.5585, 0.8047], ["Nd", 0.5739, 0.0789, 0.6223], ["B", 0.3345, 0.4677, 0.6145], ["O", 0.2237, 0.4375, 0.6109], ["Nd", 0.5034, 0.5372, 0.9546], ["O", 0.8864, 0.9259, 0.8211], ["Nd", 0.4818, 0.7406, 0.6778], ["O", 0.3155, 0.9145, 0.8405], ["O", 0.837, 0.3895, 0.8945], ["O", 0.8006, 0.2905, 0.7226], ["B", 0.6999, 0.6296, 0.6904], ["O", 0.0195, 0.354, 0.6727], ["O", 0.9481, 0.6323, 0.5995], ["O", 0.3751, 0.8932, 0.9751], ["O", 0.6968, 0.7462, 0.6739], ["O", 0.6493, 0.2048, 0.8865], ["Nd", 0.2719, 0.9955, 0.4724], ["O", 0.7624, 0.0168, 0.6489], ["O", 0.5226, 0.5495, 0.8911], ["O", 0.4419, 0.1114, 0.7765], ["O", 0.9138, 0.6787, 0.7607], ["O", 0.5514, 0.5151, 0.4616], ["O", 0.3157, 0.6889, 0.9021], ["O", 0.3885, 0.2081, 0.6595], ["O", 0.597, 0.5974, 0.5222], ["O", 0.2197, 0.2059, 0.4541], ["Nd", 0.0978, 0.9755, 0.8194], ["N", 0.5982, 0.577, 0.7078], ["O", 0.09, 0.1816, 0.8044], ["Nd", 0.1825, 0.5917, 0.4952], ["O", 0.6394, 0.1269, 0.4395], ["O", 0.8137, 0.2685, 0.4607], ["O", 0.117, 0.3529, 0.8854], ["N", 0.1107, 0.6253, 0.973], ["O", 0.017, 0.2324, 0.9561], ["O", 0.5516, 0.7485, 0.9517], ["O", 0.1482, 0.6134, 0.7129], ["B", 0.8405, 0.9815, 0.7872], ["Nd", 0.4778, 0.5498, 0.7713], ["Nd", 0.1161, 0.1425, 0.9061], ["O", 0.7206, 0.013, 0.7917], ["Nd", 0.7595, 0.4928, 0.4861], ["O", 0.7387, 0.7039, 0.4623], ["O", 0.0925, 0.9508, 0.8837], ["O", 0.0443, 0.0321, 0.4556], ["Nd", 0.9937, 0.8944, 0.5145], ["N", 0.9278, 0.6742, 0.8919], ["O", 0.0279, 0.2014, 0.602], ["B", 0.505, 0.5713, 0.4973], ["O", 0.321, 0.4892, 0.7017], ["O", 0.7656, 0.321, 0.8078], ["O", 0.1747, 0.9839, 0.522], ["O", 0.6141, 0.1114, 0.7079], ["Nd", 0.1276, 0.7719, 0.9121], ["O", 0.9056, 0.146, 0.8807], ["O", 0.6341, 0.1412, 0.981], ["Nd", 0.8072, 0.4834, 0.7562], ["Nd", 0.0315, 0.2597, 0.4787], ["Nd", 0.3555, 0.8466, 0.7763], ["Nd", 0.6575, 0.445, 0.5858], ["Nd", 0.8, 0.2282, 0.9332], ["O", 0.964, 0.8169, 0.9628], ["O", 0.6248, 0.0126, 0.5593], ["O", 0.515, 0.8685, 0.7296], ["Nd", 0.9929, 0.5723, 0.6663], ["O", 0.6978, 0.8181, 0.8751], ["O", 0.8059, 0.5668, 0.6875], ["O", 0.8471, 0.5471, 0.546], ["O", 0.2927, 0.4695, 0.9502], ["O", 0.3911, 0.5923, 0.5012], ["Nd", 0.4974, 0.3804, 0.6812], ["O", 0.2464, 0.7928, 0.4556], ["O", 0.7907, 0.9542, 0.5006], ["Nd", 0.0029, 0.4674, 0.928], ["O", 0.0622, 0.7104, 0.5208], ["N", 0.8767, 0.3875, 0.9825], ["O", 0.0788, 0.0812, 0.6899], ["O", 0.4783, 0.0045, 0.8723], ["B", 0.3656, 0.0118, 0.8564], ["Nd", 0.1039, 0.5829, 0.7873], ["B", 0.9902, 0.609, 0.8626], ["O", 0.3014, 0.1162, 0.8588], ["Nd", 0.7266, 0.1403, 0.5173], ["B", 0.268, 0.5897, 0.7138], ["N", 0.4465, 0.4918, 0.6197]]}, "structure_after_r2scan": {"lattice_angstrom": [[11.361, 0.0, 0.0], [0.0, 11.361, 0.0], [0.0, 0.0, 34.425]], "sites_fractional": [["Ge", 0.9841, 0.9755, 0.4106], ["Ge", 0.2714, 0.2725, 0.4108], ["Ge", 0.0153, 0.5154, 0.4107], ["Ge", 0.2221, 0.7381, 0.4116], ["Ge", 0.5333, 0.0216, 0.4202], ["Ge", 0.7442, 0.2311, 0.4156], ["Ge", 0.4791, 0.4794, 0.4162], ["Ge", 0.7796, 0.7621, 0.4196], ["Ge", 0.1277, 0.3765, 0.3705], ["Ge", 0.3865, 0.1238, 0.3749], ["Ge", 0.122, 0.8735, 0.3681], ["Ge", 0.3767, 0.6291, 0.3757], ["Ge", 0.6265, 0.3741, 0.3755], ["Ge", 0.874, 0.1202, 0.3719], ["Ge", 0.6351, 0.8753, 0.3781], ["Ge", 0.8738, 0.6273, 0.3725], ["Ge", 0.0, 0.2488, 0.3308], ["Ge", 0.2551, 0.0026, 0.3311], ["Ge", 0.9965, 0.748, 0.3288], ["Ge", 0.2542, 0.5045, 0.3307], ["Ge", 0.5035, 0.2509, 0.3312], ["Ge", 0.7478, 0.9974, 0.3307], ["Ge", 0.5042, 0.7534, 0.3334], ["Ge", 0.7495, 0.4989, 0.3316], ["Ge", 0.125, 0.125, 0.2888], ["Ge", 0.375, 0.375, 0.2888], ["Ge", 0.125, 0.625, 0.2888], ["Ge", 0.375, 0.875, 0.2888], ["Ge", 0.625, 0.125, 0.2888], ["Ge", 0.875, 0.375, 0.2888], ["Ge", 0.625, 0.625, 0.2888], ["Ge", 0.875, 0.875, 0.2888], ["Ge", 0.0, 0.0, 0.2475], ["Ge", 0.25, 0.25, 0.2475], ["Ge", 0.0, 0.5, 0.2475], ["Ge", 0.25, 0.75, 0.2475], ["Ge", 0.5, 0.0, 0.2475], ["Ge", 0.75, 0.25, 0.2475], ["Ge", 0.5, 0.5, 0.2475], ["Ge", 0.75, 0.75, 0.2475], ["Ge", 0.125, 0.375, 0.2063], ["Ge", 0.375, 0.125, 0.2063], ["Ge", 0.125, 0.875, 0.2063], ["Ge", 0.375, 0.625, 0.2063], ["Ge", 0.625, 0.375, 0.2063], ["Ge", 0.875, 0.125, 0.2063], ["Ge", 0.625, 0.875, 0.2063], ["Ge", 0.875, 0.625, 0.2063], ["Ge", 0.0, 0.25, 0.165], ["Ge", 0.25, 0.0, 0.165], ["Ge", 0.0, 0.75, 0.165], ["Ge", 0.25, 0.5, 0.165], ["Ge", 0.5, 0.25, 0.165], ["Ge", 0.75, 0.0, 0.165], ["Ge", 0.5, 0.75, 0.165], ["Ge", 0.75, 0.5, 0.165], ["Ge", 0.125, 0.125, 0.1238], ["Ge", 0.375, 0.375, 0.1238], ["Ge", 0.125, 0.625, 0.1238], ["Ge", 0.375, 0.875, 0.1238], ["Ge", 0.625, 0.125, 0.1238], ["Ge", 0.875, 0.375, 0.1238], ["Ge", 0.625, 0.625, 0.1238], ["Ge", 0.875, 0.875, 0.1238], ["Ge", 0.0031, 0.9963, 0.0804], ["Ge", 0.2509, 0.2518, 0.0804], ["Ge", 0.0057, 0.4957, 0.0823], ["Ge", 0.2495, 0.7558, 0.0801], ["Ge", 0.4998, 0.002, 0.082], ["Ge", 0.7498, 0.2475, 0.0833], ["Ge", 0.4943, 0.5066, 0.0806], ["Ge", 0.7494, 0.7498, 0.0817], ["Ge", 0.1293, 0.3761, 0.0367], ["Ge", 0.383, 0.1321, 0.039], ["Ge", 0.1316, 0.8807, 0.0348], ["Ge", 0.3677, 0.631, 0.0354], ["Ge", 0.6319, 0.384, 0.0436], ["Ge", 0.8694, 0.1179, 0.0414], ["Ge", 0.621, 0.8744, 0.0399], ["Ge", 0.8825, 0.6259, 0.0434], ["Ge", 0.9695, 0.266, 0.0029], ["Ge", 0.2793, 0.0063, 0.9924], ["Ge", 0.0212, 0.723, 0.9993], ["Ge", 0.2234, 0.5243, 0.9908], ["Ge", 0.5339, 0.244, 0.001], ["Ge", 0.7294, 0.0079, 0.9968], ["Ge", 0.4776, 0.7854, 0.9948], ["Ge", 0.778, 0.4855, 0.0027], ["N", 0.1851, 0.959, 0.7399], ["O", 0.4867, 0.9118, 0.6542], ["Nd", 0.7703, 0.7472, 0.9318], ["O", 0.9566, 0.0079, 0.576], ["Nd", 0.7973, 0.6881, 0.823], ["B", 0.1582, 0.0716, 0.7247], ["O", 0.3695, 0.3784, 0.4314], ["O", 0.9766, 0.3718, 0.7682], ["O", 0.8164, 0.4182, 0.6143], ["O", 0.8036, 0.7455, 0.5666], ["B", 0.8663, 0.6396, 0.5705], ["Nd", 0.9545, 0.1827, 0.7455], ["Nd", 0.3956, 0.0369, 0.7098], ["O", 0.9541, 0.7798, 0.6721], ["O", 0.7149, 0.5623, 0.9626], ["Nd", 0.4359, 0.1794, 0.9017], ["O", 0.3159, 0.6371, 0.7261], ["Nd", 0.9334, 0.3, 0.8371], ["Nd", 0.1852, 0.2826, 0.6739], ["Nd", 0.6805, 0.9122, 0.7028], ["N", 0.85, 0.9748, 0.7445], ["Nd", 0.8861, 0.8628, 0.6177], ["O", 0.2192, 0.1775, 0.7361], ["Nd", 0.0022, 0.4142, 0.5836], ["Nd", 0.6342, 0.3906, 0.8537], ["Nd", 0.3098, 0.5152, 0.8625], ["O", 0.5121, 0.3087, 0.9545], ["Nd", 0.3264, 0.2429, 0.7943], ["N", 0.9252, 0.5215, 0.8302], ["O", 0.6268, 0.2676, 0.6299], ["O", 0.4284, 0.3248, 0.8555], ["O", 0.924, 0.1697, 0.5325], ["Nd", 0.7282, 0.0052, 0.8634], ["Nd", 0.6674, 0.8263, 0.5216], ["O", 0.1313, 0.6132, 0.429], ["O", 0.4755, 0.9778, 0.4646], ["O", 0.1189, 0.76, 0.7875], ["O", 0.0859, 0.4116, 0.5233], ["Nd", 0.8272, 0.2593, 0.6525], ["O", 0.4899, 0.3307, 0.758], ["O", 0.6843, 0.3355, 0.5302], ["O", 0.7527, 0.9636, 0.9482], ["O", 0.9039, 0.854, 0.4309], ["Nd", 0.4638, 0.7694, 0.8743], ["O", 0.1054, 0.5832, 0.8643], ["O", 0.9585, 0.4628, 0.4549], ["Nd", 0.9991, 0.826, 0.7343], ["Nd", 0.6283, 0.1746, 0.7625], ["B", 0.955, 0.1278, 0.5699], ["O", 0.2585, 0.0861, 0.949], ["O", 0.27, 0.4515, 0.7984], ["O", 0.4022, 0.6657, 0.819], ["O", 0.6548, 0.5421, 0.8037], ["Nd", 0.5726, 0.0597, 0.6211], ["B", 0.33, 0.4514, 0.6159], ["O", 0.2185, 0.4246, 0.6135], ["Nd", 0.5026, 0.5251, 0.9491], ["O", 0.8755, 0.8947, 0.8121], ["Nd", 0.4595, 0.7143, 0.6781], ["O", 0.3023, 0.906, 0.8325], ["O", 0.8038, 0.373, 0.8929], ["O", 0.7819, 0.2713, 0.7198], ["B", 0.6698, 0.5982, 0.6928], ["O", 0.0012, 0.3678, 0.6645], ["O", 0.9447, 0.6291, 0.6015], ["O", 0.3788, 0.8932, 0.9763], ["O", 0.6684, 0.7134, 0.6768], ["O", 0.6298, 0.1756, 0.8861], ["Nd", 0.263, 0.0125, 0.4691], ["O", 0.7497, 0.9847, 0.6434], ["O", 0.5175, 0.5445, 0.8871], ["O", 0.4422, 0.0941, 0.7724], ["O", 0.8953, 0.6501, 0.7595], ["O", 0.5487, 0.5128, 0.4619], ["O", 0.304, 0.691, 0.9], ["O", 0.3717, 0.1974, 0.6656], ["O", 0.5855, 0.5856, 0.524], ["O", 0.206, 0.2167, 0.4533], ["Nd", 0.0873, 0.9541, 0.8195], ["N", 0.564, 0.5492, 0.708], ["O", 0.0312, 0.143, 0.8059], ["Nd", 0.1707, 0.5942, 0.4985], ["O", 0.6404, 0.1296, 0.4384], ["O", 0.8118, 0.2737, 0.4599], ["O", 0.0708, 0.3227, 0.8882], ["N", 0.1025, 0.6114, 0.9705], ["O", 0.988, 0.1845, 0.9593], ["O", 0.5419, 0.7352, 0.9507], ["O", 0.1237, 0.5654, 0.7112], ["B", 0.8118, 0.9588, 0.7834], ["Nd", 0.4644, 0.5284, 0.7687], ["Nd", 0.093, 0.1241, 0.9068], ["O", 0.7044, 0.0057, 0.797], ["Nd", 0.7527, 0.4876, 0.4891], ["O", 0.7353, 0.7042, 0.4647], ["O", 0.0859, 0.9321, 0.8838], ["O", 0.0449, 0.0333, 0.4533], ["Nd", 0.0021, 0.9138, 0.5122], ["N", 0.9159, 0.6573, 0.8887], ["O", 0.9746, 0.2091, 0.5988], ["B", 0.4958, 0.565, 0.4974], ["O", 0.2949, 0.4407, 0.7011], ["O", 0.7445, 0.2948, 0.8057], ["O", 0.1725, 0.0129, 0.5213], ["O", 0.5912, 0.0924, 0.7019], ["Nd", 0.1104, 0.7489, 0.9092], ["O", 0.8856, 0.1225, 0.8824], ["O", 0.6395, 0.1363, 0.9836], ["Nd", 0.7914, 0.4552, 0.7582], ["Nd", 0.0249, 0.2697, 0.4818], ["Nd", 0.3154, 0.8058, 0.7733], ["Nd", 0.6399, 0.4304, 0.5847], ["Nd", 0.7816, 0.2122, 0.9318], ["O", 0.9514, 0.7955, 0.9604], ["O", 0.6196, 0.0086, 0.5563], ["O", 0.4752, 0.8398, 0.7294], ["Nd", 0.9528, 0.5715, 0.6693], ["O", 0.6845, 0.8049, 0.8732], ["O", 0.7739, 0.5334, 0.6927], ["O", 0.8448, 0.5446, 0.5466], ["O", 0.304, 0.4686, 0.9513], ["O", 0.3806, 0.5855, 0.4996], ["Nd", 0.499, 0.3516, 0.6797], ["O", 0.2374, 0.8092, 0.4559], ["O", 0.795, 0.9511, 0.501], ["Nd", 0.9707, 0.4592, 0.9225], ["O", 0.0636, 0.7296, 0.5232], ["N", 0.868, 0.3723, 0.9796], ["O", 0.0733, 0.1038, 0.6962], ["O", 0.4491, 0.9869, 0.8737], ["B", 0.3449, 0.9997, 0.8529], ["Nd", 0.0828, 0.5497, 0.784], ["B", 0.9796, 0.5884, 0.8598], ["O", 0.2824, 0.1057, 0.8549], ["Nd", 0.717, 0.1345, 0.512], ["B", 0.243, 0.5456, 0.7119], ["N", 0.443, 0.4732, 0.6215]]}, "definitions": "The barrier for holes is the channel's valence edge less the insulator's, and that for electrons is the insulator's conduction edge less the channel's. By our own rule, the glass's valence edge passes over one filled level for every 20 anions, which in oxides usually puts it 0.2 to 0.7 eV under the highest, and with nitrogen can put it further. Its conduction edge passes over up to as many empty levels that are spread over fewer than ten atoms.", "notes_on_the_results": {"why_null": "Most of this design's stacks have no gap, so charge can cross their interfaces and pin the line-up. The mean barriers are left null, as are those of each stack with no gap."}, "run_times": ["r²SCAN and HSE06 on the channel's crystal in our DFT code (8 atoms): 44 s on 16 vCPUs (Intel Xeon).", "melt, quench and vibrations of the glass with PET-MAD, 6 runs (97 atoms): 2,103 to 2,164 s each on 4 vCPUs (AMD EPYC).", "r²SCAN relaxation of the glass in our DFT code, 6 runs (97 atoms): 288 to 795 s each on 16 vCPUs (AMD EPYC).", "levels of the glass in our DFT code, once with HSE06 and twice with dielectric-dependent PBE0, 6 runs (97 atoms): 206 to 403 s each on 16 vCPUs (AMD EPYC, Intel Xeon).", "melt and quench of the insulator on the channel with PET-MAD, 10 runs (225 atoms): 506 to 1,384 s each on 16 vCPUs (AMD EPYC, Intel Xeon).", "r²SCAN relaxation of the stack in our DFT code, 10 runs (225 atoms): 424 to 738 s each on 16 vCPUs (AMD EPYC)."]}